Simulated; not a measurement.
{"formula": "Nb4V2C3P3", "space_group": "C2/c", "property": "electric field gradients and quadrupole couplings", "method": {"name": "r²SCAN", "program": "dft", "known_error": "In our tests on 74 crystals, 83 quadrupole couplings of various elements lay typically 10% from the measured ones, and within 25% four times in five, though small ones can be far off."}, "notes": ["The gradients are for atoms at rest. Vzz is the tensor's principal value of largest size. A coupling is the size of eQVzz/h, for the isotope's tabulated quadrupole moment Q (Stone, IAEA, INDC(NDS)-0833, 2021). A site's number counts its element's sites in the structure's order."], "caution": "Some of these results are doubtful; see the notes after them.", "structure": {"cell": {"a": 9.695, "b": 5.595, "c": 11.791, "beta": 105.86}, "sites": [["Nb", "8f", 0.1169, 0.0855, 0.1016], ["Nb", "8f", 0.2172, 0.082, 0.3985], ["V", "8f", 0.0498, 0.4186, 0.9066], ["C", "4c", 0.25, 0.25, 0], ["C", "8f", 0.0815, 0.256, 0.5], ["P", "4e", 0, 0.8939, 0.25], ["P", "8f", 0.1553, 0.4278, 0.2501]], "relaxed_in": "r²SCAN", "starting_structure": "a calculated one from the Open Quantum Materials Database"}, "values": {"sites": {"Nb1": {"Vzz_1e21_V_per_m2": 0.61, "asymmetry": 0.45, "Vzz_axis": "at 72° to its shortest bond (to C)", "isotope": "93Nb", "quadrupole_coupling_size_MHz": 4.68, "highest_NQR_line_MHz": 0.767}, "Nb2": {"Vzz_1e21_V_per_m2": 0.62, "asymmetry": 0.33, "Vzz_axis": "towards a neighbouring C", "isotope": "93Nb", "quadrupole_coupling_size_MHz": 4.82, "highest_NQR_line_MHz": 0.797}, "V": {"Vzz_1e21_V_per_m2": 1.01, "asymmetry": 0.83, "isotope": "51V", "quadrupole_coupling_size_MHz": 1.26, "highest_NQR_line_MHz": 0.251}, "C1": {"Vzz_1e21_V_per_m2": 0.68, "asymmetry": 0.07}, "C2": {"Vzz_1e21_V_per_m2": 0.39, "asymmetry": 0.44}, "P1": {"Vzz_1e21_V_per_m2": 2.45, "asymmetry": 0.82}, "P2": {"Vzz_1e21_V_per_m2": 2.45, "asymmetry": 0.85}}}, "ground_state": {"method": "r²SCAN", "program": "dft", "energy_above_hull_meV_per_atom": 55, "magnetic_order": "none"}, "notes_on_the_results": {"notes": ["By Löwdin's projections, Nb1's d orbitals hold 4.18 electrons, and dxy + dx²−y² − (dxz + dyz)/2 − dz² is −0.01, with z along the axis of Vzz; Nb2's d orbitals hold 4.18 electrons, and dxy + dx²−y² − (dxz + dyz)/2 − dz² is −0.01, with z along the axis of Vzz. These counts move charge from anions to cations, so they compare only between sites with like neighbours, and to about 0.03 electron. A positive imbalance makes Vzz more positive, but uneven p orbitals, which aren't counted, often outweigh it.", "At V, C1, C2, P1 and P2, a coarser mesh of k-points may change the gradient by up to a quarter, or by 0.04 × 10²¹ V/m² where it is small.", "Where the asymmetry is near 1, Vzz's sign and axis say little."]}, "run_times": {"this_property": ["r²SCAN single point with electric field gradients, 2 runs (24 atoms): 42 s (288 k-points) and 70 s (720 k-points) on 16 vCPUs (Intel Xeon).", "r²SCAN single point (24 atoms, 288 k-points): 22 s on 16 vCPUs (AMD EPYC).", "Together these used 36 vCPU-minutes."]}}